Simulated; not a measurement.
{"subject": "A step of wet etching: the Si–O bond of SiF₃–OSiF₃, attacked in water by water, helped by H₃PO₄, with 3 further water molecules", "context": "The cluster is a free molecule that stands for one site of SiO₂, with no lattice to hold it. The etchant is met in hot phosphoric acid. Clusters and etchants are crossed systematically, so this needn't be a workable etch, and one step's rate isn't a film's etch rate.", "cluster_smiles": "F[Si](F)(F)[O:2][Si:1](F)(F)F", "etchant_smiles": "[OH2:3].OP(O)(O)=O", "numbered_atoms": "1 is the centre, 2 leaves it, and 3 or an atom like it attacks. Protons on N, O, S and halogens are free to move, so the names are of the starting forms.", "total_charge": 0, "method": {"search": "A learned potential (OrbMol-v2), with a correction for the solvent that we fitted to DFT, searched at random for the complexes, intermediates and saddles, with protons passing directly or by way of the other molecules. It kept only paths on which the named etchant breaks the named bond, though a water may bind the centre too, and which leave the cluster's other bonds whole. So an attack by another of the molecules, on another bond or on a capping group may be faster. Most of that search ran on a quicker network that we taught to copy the potential, which then refined the lowest. All structures are closed shells, so no path by way of radicals, or of the solid's own electrons and holes, was searched.", "structures_and_vibrations": "B3LYP-D4 in PySCF, in a C-PCM continuum of water with SMD's radii (but at least 2 Å for metals), then converged the lowest candidates, followed each saddle downhill to both its ends by relaxations in short steps, and gave the vibrations, by differences of its forces. Its basis is def2-SVP on H to F, and def2-TZVP on heavier atoms without the main groups' f functions, with diffuse functions on N, chalcogens and halogens. Every structure, vibration and energy here is from DFT or beyond. ", "energies": "Final energies are single points by PySCF, in the def2-TZVPD basis with density fitting, in SMD's continuum of water at 25 °C, with SMD18's radii for Br and I and at least 2 Å for each metal. Elements past Kr have def2's scalar-relativistic core potentials, and there is no other relativity, no spin–orbit coupling and no counterpoise correction. The second continuum is C-PCM, with 1.2 times the van der Waals radii (1.32 Å for H, and at least 2.4 Å for metals) and no surface tensions. The values in a vacuum are on the same structures. There most ions with two or more negative charges don't bind their last electrons, which only the basis holds in. CCSD(T) is a composite estimate of its basis limit in a vacuum, with ωB97M-V's solvation energy added: Hartree–Fock in quadruple zeta, MP2's correlation extrapolated from triple and quadruple zeta (both by PySCF), and Psi4's DLPNO-CCSD(T) less its local MP2 in triple zeta, with its normal cut-offs, but for a tight one on pairs and looser ones on triples. The bases are jun-cc-pV(n+d)Z for H, B to F and Al to Cl, cc-pwCVnZ for the d block, and aug-cc-pwCVnZ less its highest diffuse shell for the heavier p block, with core potentials from Cu on. The d block's outer cores and the heavier p block's d shells are correlated, and other cores are frozen. On 14 small reactions of ours, the local approximation was 0.014 eV (0.6% of their mean size) from canonical CCSD(T) on average, and at most 0.04 eV (3%), and bound every complex a little too weakly.", "charges_and_bond_orders": "Charges, Wiberg's bond orders (both in intrinsic atomic orbitals) and frontier levels are ωB97M-V's in SMD. Atoms are numbered by their lines in that point's own structure, and angles are in degrees.", "free_energies": "A free energy adds to each method's energy the zero-point and thermal terms of a rigid rotor and harmonic oscillator, with Grimme's free-rotor entropy for soft modes, at 1 mol/L. Each state is the lowest arrangement that was found for it, with no symmetry number or entropy of conformers, so values are for one bond. Changes of conformer and of hydrogen bonds, the moves of protons away from an intermediate's centre or within the reactants' and products' complexes, and a metal's uptake of water are all taken to be fast.", "barriers_and_rates": "The barrier is the largest rise in free energy along the path, from the separate reactants, their complex, or any intermediate that is reached before that rise's top. B3LYP-D4, with estimated thermal terms, judges which minima off the path are so reached. But where such a minimum seemed deep enough to raise the barrier, and its way in lay within about 30 kJ/mol of that top, ωB97M-V at 25 °C settles it for all methods. Every method's barrier is along the path that is lowest by ωB97M-V, which needn't be its own lowest. Rates are Eyring's, with no tunnelling or recrossing. The continuum is that of pure water at 25 °C at every temperature, which is a rough stand-in for a hot or concentrated bath, and its own entropy is counted in the energy. Bringing molecules together costs a gas's entropy here, so a barrier from the separate reactants probably grows too fast with temperature, by roughly 15 kJ/mol in 100 K, and these rates give no reliable activation energy."}, "known_errors": "These calculations missed their check against measurements, in every method. On 31 measured rates of molecules in water, ωB97M-V's barriers are 13 kJ/mol (17%) off on average, which is over a hundredfold in rate. It orders 49 of 53 clearly different pairs of molecules' rates rightly, but its differences are about as far off as the measured ones are large. Against 19 etch rates of Si, Ge and their compounds, each taken as one site's barrier, it's 27 kJ/mol (30%) off, and orders only 16 of 21 clear pairs rightly, so it doesn't predict selectivities. Its 22 activation energies are 30 kJ/mol (51%) too low on average. No molecule tested an oxidation, fluoride's attack on Si, or any bond of Si or Ge but Si–O, and nothing tested HfO₂, ZrO₂, a low-k film or any III–V compound but AlN. For Si–O bonds, ωB97M-V's barriers are 13 kJ/mol (19%) too high on average for four methylsiloxanes with H₃O⁺ and OH⁻, but 30 (30%) too low against six etch rates of silica. Water's own path also runs in such a bath, so a barrier above water's doesn't mean that this etchant slows the step. In our own tests, three new searches in place of the one, with an earlier and less thorough way of following them up, moved 102 barriers by 4 kJ/mol (6%) on average, 13 of them by over 10, and by at most 26. Converging and vibrating the structures again in a triple-zeta basis on every atom moved 21 smaller cases' barriers by 1.2 kJ/mol (1.4%) on average, and by at most 4. The forces leave out the grid's response. Adding it, on a finer grid, moved 34 structures' free energies by 0.3 kJ/mol on average (0.4% of a typical barrier), and by at most 3.", "separate_reactants": {"about": "The zero of every level is the cluster alone at 1 mol/L, and the etchant together with its waters at 1 mol/L, each in the continuum.", "cluster": {"centre": "Si6", "centre's_charge": 2.19, "centre's_neighbours": [{"atoms": "Si6–O5", "group": "O(Si), which leaves", "length_ang": 1.591, "bond_order": 0.72, "charge": -1.03, "hydrogen_bonds_accepted": 0}, {"atoms": "Si6–F7", "group": "F", "length_ang": 1.576, "bond_order": 0.68, "charge": -0.56, "hydrogen_bonds_accepted": 0, "angle_from_the_leaving_atom": 111}, {"atoms": "Si6–F8", "group": "F", "length_ang": 1.577, "bond_order": 0.68, "charge": -0.56, "hydrogen_bonds_accepted": 0, "angle_from_the_leaving_atom": 111}, {"atoms": "Si6–F9", "group": "F", "length_ang": 1.577, "bond_order": 0.68, "charge": -0.56, "hydrogen_bonds_accepted": 0, "angle_from_the_leaving_atom": 111}], "highest_filled_eV": -14.073, "lowest_empty_eV": 0.413}, "etchant_with_its_waters": {"molecules": "H₃PO₄ + 4 H₂O", "highest_filled_eV": -11.133}}, "mechanism": "associative: the centre takes a new group, and the bond breaks afterwards", "lowest_path_found": [{"point": "the reactants' complex", "molecules": "Si₂OF₆ + H₃PO₄ + 4 H₂O", "free_energy_at_25_C_kJ_per_mol": {"ωB97M-V": 24.7, "PBE0-D3(BJ)": 28.8, "r²SCAN-D4": 22.5, "LC-ωPBE-D3(BJ)": 27.4, "ωB97M-V in C-PCM": 37.9}, "energy_without_thermal_terms_by_ωB97M-V_kJ_per_mol": -33.7, "centre": "Si6", "centre's_charge": 2.16, "centre's_neighbours": [{"atoms": "Si6–O5", "group": "O(Si), which leaves", "length_ang": 1.598, "bond_order": 0.72, "charge": -1.02, "hydrogen_bonds_accepted": 0}, {"atoms": "Si6–F7", "group": "F", "length_ang": 1.576, "bond_order": 0.67, "charge": -0.56, "hydrogen_bonds_accepted": 0, "angle_from_the_leaving_atom": 114}, {"atoms": "Si6–F8", "group": "F", "length_ang": 1.577, "bond_order": 0.67, "charge": -0.56, "hydrogen_bonds_accepted": 0, "angle_from_the_leaving_atom": 113}, {"atoms": "Si6–F9", "group": "F", "length_ang": 1.583, "bond_order": 0.67, "charge": -0.56, "hydrogen_bonds_accepted": 0, "angle_from_the_leaving_atom": 107}], "imaginary_modes_counted_as_real_per_cm": ["41i"]}, {"point": "saddle 1", "what": "Between the two ends of its descents, Si6–O17 forms.", "unstable_mode_per_cm": "38i", "that_mode_mostly_changes": ["Si6–O17"], "free_energy_at_25_C_kJ_per_mol": {"ωB97M-V": 29.9, "PBE0-D3(BJ)": 38.1, "r²SCAN-D4": 29.9, "LC-ωPBE-D3(BJ)": 34.7, "ωB97M-V in C-PCM": 40.7}, "energy_without_thermal_terms_by_ωB97M-V_kJ_per_mol": -30.3, "centre": "Si6", "centre's_charge": 2.15, "centre's_neighbours": [{"atoms": "Si6–O5", "group": "O(Si), which leaves", "length_ang": 1.594, "bond_order": 0.72, "charge": -1.01, "hydrogen_bonds_accepted": 0}, {"atoms": "Si6–F7", "group": "F", "length_ang": 1.574, "bond_order": 0.68, "charge": -0.55, "hydrogen_bonds_accepted": 0, "angle_from_the_leaving_atom": 119}, {"atoms": "Si6–F8", "group": "F", "length_ang": 1.586, "bond_order": 0.66, "charge": -0.57, "hydrogen_bonds_accepted": 0, "angle_from_the_leaving_atom": 109}, {"atoms": "Si6–F9", "group": "F", "length_ang": 1.581, "bond_order": 0.67, "charge": -0.56, "hydrogen_bonds_accepted": 0, "angle_from_the_leaving_atom": 109}, {"atoms": "Si6–O17", "group": "OH₂", "length_ang": 3.116, "bond_order": 0.04, "charge": -0.82, "hydrogen_bonds_accepted": 0, "angle_from_the_leaving_atom": 71}]}, {"point": "intermediate 1", "what": "an adduct", "molecules": "Si₂H₂O₂F₆ + H₃PO₄ + 3 H₂O", "free_energy_at_25_C_kJ_per_mol": {"ωB97M-V": 2.7, "PBE0-D3(BJ)": 5.5, "r²SCAN-D4": -0.2, "LC-ωPBE-D3(BJ)": -0.9, "ωB97M-V in C-PCM": 9.5}, "energy_without_thermal_terms_by_ωB97M-V_kJ_per_mol": -60.4, "centre": "Si6", "centre's_charge": 2.06, "centre's_neighbours": [{"atoms": "Si6–O5", "group": "O(Si), which leaves", "length_ang": 1.659, "bond_order": 0.63, "charge": -1.03, "hydrogen_bonds_accepted": 0}, {"atoms": "Si6–F7", "group": "F", "length_ang": 1.619, "bond_order": 0.61, "charge": -0.59, "hydrogen_bonds_accepted": 0, "angle_from_the_leaving_atom": 118}, {"atoms": "Si6–F8", "group": "F", "length_ang": 1.668, "bond_order": 0.56, "charge": -0.62, "hydrogen_bonds_accepted": 0, "angle_from_the_leaving_atom": 94}, {"atoms": "Si6–F9", "group": "F", "length_ang": 1.62, "bond_order": 0.61, "charge": -0.59, "hydrogen_bonds_accepted": 0, "angle_from_the_leaving_atom": 119}, {"atoms": "Si6–O16", "group": "OH₂", "length_ang": 1.825, "bond_order": 0.46, "charge": -0.72, "hydrogen_bonds_accepted": 0, "angle_from_the_leaving_atom": 90}]}, {"point": "saddle 2", "what": "Between the two ends of its descents, H22 moves from O13 to O17 and H24 moves from O16 to O15.", "unstable_mode_per_cm": "548i", "that_mode_mostly_changes": ["O16–H24", "O15–H24"], "free_energy_at_25_C_kJ_per_mol": {"ωB97M-V": -2.0, "PBE0-D3(BJ)": -4.1, "r²SCAN-D4": -11.4, "LC-ωPBE-D3(BJ)": -8.3, "ωB97M-V in C-PCM": 5.4}, "energy_without_thermal_terms_by_ωB97M-V_kJ_per_mol": -50.7, "note": "By ωB97M-V, with the thermal terms, it lies under a neighbouring minimum, and so is no barrier from that side.", "centre": "Si6", "centre's_charge": 2.04, "centre's_neighbours": [{"atoms": "Si6–O5", "group": "O(Si), which leaves", "length_ang": 1.676, "bond_order": 0.61, "charge": -1.02, "hydrogen_bonds_accepted": 0}, {"atoms": "Si6–F7", "group": "F", "length_ang": 1.691, "bond_order": 0.52, "charge": -0.64, "hydrogen_bonds_accepted": 0, "angle_from_the_leaving_atom": 91}, {"atoms": "Si6–F8", "group": "F", "length_ang": 1.629, "bond_order": 0.62, "charge": -0.59, "hydrogen_bonds_accepted": 0, "angle_from_the_leaving_atom": 118}, {"atoms": "Si6–F9", "group": "F", "length_ang": 1.673, "bond_order": 0.53, "charge": -0.64, "hydrogen_bonds_accepted": 0, "angle_from_the_leaving_atom": 91}, {"atoms": "Si6–O16", "group": "OH", "length_ang": 1.697, "bond_order": 0.61, "charge": -0.78, "hydrogen_bonds_accepted": 1, "angle_from_the_leaving_atom": 119}], "other_changing_bonds": [{"atoms": "O13–H22", "length_ang": 1.06, "bond_order": 0.59}, {"atoms": "O15–H24", "length_ang": 1.201, "bond_order": 0.42}, {"atoms": "O16–H24", "length_ang": 1.205, "bond_order": 0.4}, {"atoms": "O17–H22", "length_ang": 1.435, "bond_order": 0.24}]}, {"point": "intermediate 2", "what": "an adduct", "molecules": "Si₂HO₂F₆⁻ + H₃PO₄ + H₃O⁺ + 2 H₂O", "free_energy_at_25_C_kJ_per_mol": {"ωB97M-V": 1.4, "PBE0-D3(BJ)": 3.6, "r²SCAN-D4": -3.3, "LC-ωPBE-D3(BJ)": -1.2, "ωB97M-V in C-PCM": 12.0}, "energy_without_thermal_terms_by_ωB97M-V_kJ_per_mol": -67.5, "centre": "Si6", "centre's_charge": 2.02, "centre's_neighbours": [{"atoms": "Si6–O5", "group": "O(Si), which leaves", "length_ang": 1.667, "bond_order": 0.62, "charge": -1.02, "hydrogen_bonds_accepted": 0}, {"atoms": "Si6–F7", "group": "F", "length_ang": 1.631, "bond_order": 0.61, "charge": -0.59, "hydrogen_bonds_accepted": 0, "angle_from_the_leaving_atom": 117}, {"atoms": "Si6–F8", "group": "F", "length_ang": 1.68, "bond_order": 0.52, "charge": -0.64, "hydrogen_bonds_accepted": 0, "angle_from_the_leaving_atom": 92}, {"atoms": "Si6–F9", "group": "F", "length_ang": 1.718, "bond_order": 0.48, "charge": -0.61, "hydrogen_bonds_accepted": 1, "angle_from_the_leaving_atom": 89}, {"atoms": "Si6–O18", "group": "OH", "length_ang": 1.678, "bond_order": 0.67, "charge": -0.85, "hydrogen_bonds_accepted": 1, "angle_from_the_leaving_atom": 122}], "imaginary_modes_counted_as_real_per_cm": ["8i"]}, {"point": "saddle 3", "what": "Between the two ends of its descents, Si6–O5 breaks and H23 moves from O14 to O5.", "unstable_mode_per_cm": "416i", "that_mode_mostly_changes": ["O5–H23", "O14–H23"], "free_energy_at_25_C_kJ_per_mol": {"ωB97M-V": 17.9, "PBE0-D3(BJ)": 15.7, "r²SCAN-D4": 8.1, "LC-ωPBE-D3(BJ)": 15.9, "ωB97M-V in C-PCM": 25.0}, "energy_without_thermal_terms_by_ωB97M-V_kJ_per_mol": -31.8, "centre": "Si6", "centre's_charge": 2.07, "centre's_neighbours": [{"atoms": "Si6–O5", "group": "O(Si), which leaves", "length_ang": 2.265, "bond_order": 0.21, "charge": -0.97, "hydrogen_bonds_accepted": 1}, {"atoms": "Si6–F7", "group": "F", "length_ang": 1.603, "bond_order": 0.63, "charge": -0.57, "hydrogen_bonds_accepted": 0, "angle_from_the_leaving_atom": 81}, {"atoms": "Si6–F8", "group": "F", "length_ang": 1.599, "bond_order": 0.64, "charge": -0.57, "hydrogen_bonds_accepted": 0, "angle_from_the_leaving_atom": 80}, {"atoms": "Si6–F9", "group": "F", "length_ang": 1.623, "bond_order": 0.6, "charge": -0.6, "hydrogen_bonds_accepted": 0, "angle_from_the_leaving_atom": 176}, {"atoms": "Si6–O18", "group": "OH", "length_ang": 1.611, "bond_order": 0.79, "charge": -0.9, "hydrogen_bonds_accepted": 1, "angle_from_the_leaving_atom": 84}], "other_changing_bonds": [{"atoms": "O5–H23", "length_ang": 1.228, "bond_order": 0.37}, {"atoms": "O14–H23", "length_ang": 1.167, "bond_order": 0.45}]}, {"point": "the products' complex", "molecules": "2 SiHOF₃ + H₃PO₄ + 3 H₂O", "free_energy_at_25_C_kJ_per_mol": {"ωB97M-V": 11.9, "PBE0-D3(BJ)": 8.9, "r²SCAN-D4": 4.8, "LC-ωPBE-D3(BJ)": 10.8, "ωB97M-V in C-PCM": 20.0}, "energy_without_thermal_terms_by_ωB97M-V_kJ_per_mol": -43.5, "centre": "Si6", "centre's_charge": 2.13, "centre's_neighbours": [{"atoms": "Si6–O5", "group": "OH(Si), which leaves", "length_ang": 3.068, "bond_order": 0.03, "charge": -0.93, "hydrogen_bonds_accepted": 0}, {"atoms": "Si6–F7", "group": "F", "length_ang": 1.588, "bond_order": 0.65, "charge": -0.56, "hydrogen_bonds_accepted": 0}, {"atoms": "Si6–F8", "group": "F", "length_ang": 1.585, "bond_order": 0.66, "charge": -0.57, "hydrogen_bonds_accepted": 0}, {"atoms": "Si6–F9", "group": "F", "length_ang": 1.592, "bond_order": 0.65, "charge": -0.57, "hydrogen_bonds_accepted": 0}, {"atoms": "Si6–O18", "group": "OH", "length_ang": 1.587, "bond_order": 0.83, "charge": -0.91, "hydrogen_bonds_accepted": 1}]}], "barrier": {"at_25_C_kJ_per_mol": {"ωB97M-V": 29.9, "PBE0-D3(BJ)": 38.1, "r²SCAN-D4": 29.9, "LC-ωPBE-D3(BJ)": 34.7, "ωB97M-V in C-PCM": 40.7}, "range_over_the_methods_kJ_per_mol": 10.8, "that_range_as_percent_of_ωB97M-V's_barrier": 36, "by_ωB97M-V_it_runs": "from the separate reactants to saddle 1", "its_parts_by_ωB97M-V_kJ_per_mol": {"energy_in_a_vacuum": 4.6, "the_continuum": -34.9, "zero_point_energy": 3.5, "thermal_enthalpy": 2.1, "minus_T_times_entropy": 54.5}, "the_same_rise_by_the_structures'_B3LYP-D4_kJ_per_mol": 18.5}, "rates": [{"celsius": 25, "barrier_by_ωB97M-V_kJ_per_mol": 29.9, "log10_of_the_rate_per_second_with_1_mol_per_L_of_etchant": {"ωB97M-V": 7.6, "PBE0-D3(BJ)": 6.1, "r²SCAN-D4": 7.5, "LC-ωPBE-D3(BJ)": 6.7, "ωB97M-V in C-PCM": 5.7}, "log10_of_the_dilute_rate_constant_from_the_separate_reactants_by_ωB97M-V_L_per_mol_s": 7.6}, {"celsius": 80, "barrier_by_ωB97M-V_kJ_per_mol": 40.5, "log10_of_the_rate_per_second_with_1_mol_per_L_of_etchant": {"ωB97M-V": 6.9, "PBE0-D3(BJ)": 5.7, "r²SCAN-D4": 6.9, "LC-ωPBE-D3(BJ)": 6.2, "ωB97M-V in C-PCM": 5.3}}, {"celsius": 160, "barrier_by_ωB97M-V_kJ_per_mol": 55.8, "log10_of_the_rate_per_second_with_1_mol_per_L_of_etchant": {"ωB97M-V": 6.2, "PBE0-D3(BJ)": 5.2, "r²SCAN-D4": 6.2, "LC-ωPBE-D3(BJ)": 5.6, "ωB97M-V in C-PCM": 4.9}}], "another_path": {"mechanism": "associative: the centre takes a new group, and the bond breaks afterwards", "points": ["the reactants' complex", {"point": "held point 1", "what": "No lower saddle was found for this part, in which Si6–O13 forms and H29 moves from O14 to O18. In its place this is the structure relaxed with Si6–O13 held apart, from which DFT falls to the bonded side when it's let go.", "force_left_on_that_bond_eV_per_ang": 0.09, "free_energy_at_25_C_kJ_per_mol": {"ωB97M-V": 31.3, "PBE0-D3(BJ)": 37.1, "r²SCAN-D4": 28.5, "LC-ωPBE-D3(BJ)": 34.6, "ωB97M-V in C-PCM": 34.7}, "energy_without_thermal_terms_by_ωB97M-V_kJ_per_mol": -23.5, "centre": "Si6", "centre's_charge": 2.15, "centre's_neighbours": [{"atoms": "Si6–O5", "group": "O(Si), which leaves", "length_ang": 1.593, "bond_order": 0.72, "charge": -1.02, "hydrogen_bonds_accepted": 0}, {"atoms": "Si6–F7", "group": "F", "length_ang": 1.581, "bond_order": 0.67, "charge": -0.56, "hydrogen_bonds_accepted": 0, "angle_from_the_leaving_atom": 111}, {"atoms": "Si6–F8", "group": "F", "length_ang": 1.574, "bond_order": 0.68, "charge": -0.56, "hydrogen_bonds_accepted": 0, "angle_from_the_leaving_atom": 114}, {"atoms": "Si6–F9", "group": "F", "length_ang": 1.579, "bond_order": 0.67, "charge": -0.56, "hydrogen_bonds_accepted": 0, "angle_from_the_leaving_atom": 110}, {"atoms": "Si6–O13", "group": "O(P)", "length_ang": 3.367, "bond_order": 0, "charge": -1.04, "hydrogen_bonds_accepted": 1, "angle_from_the_leaving_atom": 74}]}, {"point": "intermediate 3", "what": "an adduct", "molecules": "Si₂H₂PO₅F₆⁻ + H₃O⁺ + 3 H₂O", "free_energy_at_25_C_kJ_per_mol": {"ωB97M-V": -1.2, "PBE0-D3(BJ)": 0.4, "r²SCAN-D4": -4.9, "LC-ωPBE-D3(BJ)": -5.0, "ωB97M-V in C-PCM": 9.0}, "energy_without_thermal_terms_by_ωB97M-V_kJ_per_mol": -67.2, "centre": "Si6", "centre's_charge": 2.04, "centre's_neighbours": [{"atoms": "Si6–O5", "group": "O(Si), which leaves", "length_ang": 1.734, "bond_order": 0.54, "charge": -1.04, "hydrogen_bonds_accepted": 0}, {"atoms": "Si6–F7", "group": "F", "length_ang": 1.643, "bond_order": 0.58, "charge": -0.58, "hydrogen_bonds_accepted": 1, "angle_from_the_leaving_atom": 88}, {"atoms": "Si6–F8", "group": "F", "length_ang": 1.67, "bond_order": 0.55, "charge": -0.63, "hydrogen_bonds_accepted": 0, "angle_from_the_leaving_atom": 178}, {"atoms": "Si6–F9", "group": "F", "length_ang": 1.635, "bond_order": 0.6, "charge": -0.59, "hydrogen_bonds_accepted": 0, "angle_from_the_leaving_atom": 90}, {"atoms": "Si6–O13", "group": "O(P)", "length_ang": 1.684, "bond_order": 0.61, "charge": -0.97, "hydrogen_bonds_accepted": 0, "angle_from_the_leaving_atom": 92}]}, {"point": "saddle 4", "what": "Between the two ends of its descents, Si6–O10 forms and H24 moves from O16 to O15.", "unstable_mode_per_cm": "34i", "that_mode_mostly_changes": ["Si6–O10"], "free_energy_at_25_C_kJ_per_mol": {"ωB97M-V": 11.1, "PBE0-D3(BJ)": 15.8, "r²SCAN-D4": 8.7, "LC-ωPBE-D3(BJ)": 7.2, "ωB97M-V in C-PCM": 25.0}, "energy_without_thermal_terms_by_ωB97M-V_kJ_per_mol": -49.5, "centre": "Si6", "centre's_charge": 2.03, "centre's_neighbours": [{"atoms": "Si6–O5", "group": "O(Si), which leaves", "length_ang": 1.688, "bond_order": 0.61, "charge": -1.02, "hydrogen_bonds_accepted": 0}, {"atoms": "Si6–F7", "group": "F", "length_ang": 1.635, "bond_order": 0.6, "charge": -0.59, "hydrogen_bonds_accepted": 0, "angle_from_the_leaving_atom": 139}, {"atoms": "Si6–F8", "group": "F", "length_ang": 1.623, "bond_order": 0.6, "charge": -0.6, "hydrogen_bonds_accepted": 0, "angle_from_the_leaving_atom": 111}, {"atoms": "Si6–F9", "group": "F", "length_ang": 1.662, "bond_order": 0.56, "charge": -0.63, "hydrogen_bonds_accepted": 0, "angle_from_the_leaving_atom": 90}, {"atoms": "Si6–O10", "group": "OH₂", "length_ang": 3.089, "bond_order": 0.04, "charge": -0.7, "hydrogen_bonds_accepted": 1, "angle_from_the_leaving_atom": 71}, {"atoms": "Si6–O11", "group": "O(P)", "length_ang": 1.786, "bond_order": 0.5, "charge": -0.97, "hydrogen_bonds_accepted": 0, "angle_from_the_leaving_atom": 86}], "other_changing_bonds": [{"atoms": "O15–H24", "length_ang": 1.467, "bond_order": 0.21}, {"atoms": "O16–H24", "length_ang": 1.043, "bond_order": 0.61}]}, {"point": "intermediate 4", "what": "an adduct", "molecules": "Si₂H₄PO₆F₆⁻ + H₃O⁺ + 2 H₂O", "free_energy_at_25_C_kJ_per_mol": {"ωB97M-V": -11.2, "PBE0-D3(BJ)": -2.7, "r²SCAN-D4": -13.1, "LC-ωPBE-D3(BJ)": -14.9, "ωB97M-V in C-PCM": 4.5}, "energy_without_thermal_terms_by_ωB97M-V_kJ_per_mol": -87.9, "centre": "Si6", "centre's_charge": 1.95, "centre's_neighbours": [{"atoms": "Si6–O5", "group": "O(Si), which leaves", "length_ang": 1.727, "bond_order": 0.55, "charge": -1.02, "hydrogen_bonds_accepted": 0}, {"atoms": "Si6–F7", "group": "F", "length_ang": 1.67, "bond_order": 0.54, "charge": -0.63, "hydrogen_bonds_accepted": 0, "angle_from_the_leaving_atom": 95}, {"atoms": "Si6–F8", "group": "F", "length_ang": 1.692, "bond_order": 0.5, "charge": -0.61, "hydrogen_bonds_accepted": 1, "angle_from_the_leaving_atom": 91}, {"atoms": "Si6–F9", "group": "F", "length_ang": 1.716, "bond_order": 0.48, "charge": -0.61, "hydrogen_bonds_accepted": 1, "angle_from_the_leaving_atom": 92}, {"atoms": "Si6–O15", "group": "O(P)", "length_ang": 1.769, "bond_order": 0.5, "charge": -0.98, "hydrogen_bonds_accepted": 0, "angle_from_the_leaving_atom": 94}, {"atoms": "Si6–O16", "group": "OH₂", "length_ang": 1.896, "bond_order": 0.4, "charge": -0.68, "hydrogen_bonds_accepted": 0, "angle_from_the_leaving_atom": 179}]}, {"point": "saddle 5", "what": "Between the two ends of its descents, Si6–O11 breaks and H21 moves from O17 to O11.", "unstable_mode_per_cm": "23i", "that_mode_mostly_changes": ["Si6–O11"], "free_energy_at_25_C_kJ_per_mol": {"ωB97M-V": 20.4, "PBE0-D3(BJ)": 25.9, "r²SCAN-D4": 16.5, "LC-ωPBE-D3(BJ)": 19.2, "ωB97M-V in C-PCM": 33.0}, "energy_without_thermal_terms_by_ωB97M-V_kJ_per_mol": -49.9, "centre": "Si6", "centre's_charge": 2.02, "centre's_neighbours": [{"atoms": "Si6–O5", "group": "O(Si), which leaves", "length_ang": 1.682, "bond_order": 0.6, "charge": -1.02, "hydrogen_bonds_accepted": 0}, {"atoms": "Si6–F7", "group": "F", "length_ang": 1.617, "bond_order": 0.6, "charge": -0.6, "hydrogen_bonds_accepted": 0, "angle_from_the_leaving_atom": 102}, {"atoms": "Si6–F8", "group": "F", "length_ang": 1.661, "bond_order": 0.56, "charge": -0.58, "hydrogen_bonds_accepted": 1, "angle_from_the_leaving_atom": 157}, {"atoms": "Si6–F9", "group": "F", "length_ang": 1.646, "bond_order": 0.58, "charge": -0.61, "hydrogen_bonds_accepted": 0, "angle_from_the_leaving_atom": 93}, {"atoms": "Si6–O11", "group": "OH(P)", "length_ang": 2.516, "bond_order": 0.12, "charge": -0.85, "hydrogen_bonds_accepted": 0, "angle_from_the_leaving_atom": 78}, {"atoms": "Si6–O18", "group": "OH₂", "length_ang": 1.841, "bond_order": 0.45, "charge": -0.7, "hydrogen_bonds_accepted": 0, "angle_from_the_leaving_atom": 86}], "other_changing_bonds": [{"atoms": "O11–H21", "length_ang": 1.046, "bond_order": 0.61}, {"atoms": "O17–H21", "length_ang": 1.474, "bond_order": 0.22}]}, "intermediate 1", "saddle 2", "intermediate 2", "saddle 3", "the products' complex"], "barrier_at_25_C_kJ_per_mol": {"ωB97M-V": 31.6, "PBE0-D3(BJ)": 37.1, "r²SCAN-D4": 29.7, "LC-ωPBE-D3(BJ)": 34.6, "ωB97M-V in C-PCM": 37.9}}, "net_reaction": {"about": "That bond's reaction with the neutral reagent, between separate molecules in the continuum with no explicit water, each at 1 mol/L but for water, which is pure. Against eight measured equilibria, ωB97M-V's net reactions are 28 kJ/mol (109%) too favourable for the four in which HF replaces a borate's OH, and 6 (47%) off on average for the rest.", "smiles": "F[Si](F)(F)O[Si](F)(F)F + O >> O[Si](F)(F)F + O[Si](F)(F)F", "free_energy_at_25_C_kJ_per_mol": {"ωB97M-V": -15.2, "PBE0-D3(BJ)": -14.6, "r²SCAN-D4": -14.8, "LC-ωPBE-D3(BJ)": -13.9, "CCSD(T)": -11.4, "ωB97M-V in C-PCM": -14.5}, "energy_without_thermal_terms_by_ωB97M-V_kJ_per_mol": 2.0}, "other_saddles_or_held_points": {"about": "These are the structures' own B3LYP-D4 energies, with no thermal terms, above the reactants' complex. None is on the paths above.", "list": [{"between": ["intermediate 1", "an adduct"], "is_a_saddle": true, "energy_kJ_per_mol": -20.5, "changing_bonds_ang": ["Si–O 3.12"]}, {"between": ["intermediate 4", "intermediate 2"], "is_a_saddle": true, "energy_kJ_per_mol": -15.8, "changing_bonds_ang": ["Si–O 2.42", "O–H 1.04", "O–H 1.49"]}, {"between": ["intermediate 4", "an adduct"], "is_a_saddle": true, "energy_kJ_per_mol": -15.5, "changing_bonds_ang": ["Si–O 1.99", "O–H 1.12", "O–H 1.32"]}, {"between": ["intermediate 2", "an adduct"], "is_a_saddle": true, "energy_kJ_per_mol": -10.5, "changing_bonds_ang": ["Si–O 2.96", "O–H 1.37", "O–H 1.09"]}, {"between": ["the reactants' complex", "intermediate 2"], "is_a_saddle": true, "energy_kJ_per_mol": 21.7, "changing_bonds_ang": ["Si–O 2.48"]}]}, "starts_in_the_search": 8580, "doubts": ["Some of these results are doubtful; see the notes after them."], "series": ["SiF₃ bound to another Si through O, in which what changes is the group that leaves", "SiF₃–OSiF₃ with each etchant"], "structures_ang": {"the separate cluster": ["F -2.474 0.191 0.785", "Si -1.164 -0.685 0.840", "F -0.711 -0.803 2.345", "F -1.514 -2.130 0.315", "O -0.014 -0.032 -0.045", "Si 1.161 0.679 -0.849", "F 1.416 -0.051 -2.223", "F 2.501 0.647 -0.019", "F 0.798 2.184 -1.148"], "the reactants' complex": ["F -1.094 -4.711 0.003", "Si -0.564 -3.223 0.120", "F -1.077 -2.686 1.510", "F -1.247 -2.431 -1.061", "O 1.029 -3.279 0.013", "Si 2.484 -2.625 -0.083", "F 2.922 -1.858 1.222", "F 2.660 -1.689 -1.340", "F 3.519 -3.809 -0.266", "O 1.049 2.890 -1.148", "O -1.001 1.215 1.186", "P 0.390 0.487 1.371", "O 1.444 1.620 1.110", "O 0.491 -0.566 0.199", "O 0.596 -0.157 2.683", "O -3.122 -0.234 0.886", "O -1.376 3.621 -0.250", "O 0.267 0.452 -2.138", "H 1.667 3.562 -1.474", "H 0.200 3.353 -0.920", "H -1.816 0.614 1.082", "H 1.358 2.129 0.240", "H 0.365 -0.183 -0.748", "H -3.144 -0.631 0.000", "H -3.140 -0.989 1.496", "H -1.431 4.383 0.347", "H -1.333 2.838 0.340", "H 0.562 1.377 -1.957", "H -0.657 0.530 -2.422"], "saddle 1": ["F -1.837 -3.885 0.540", "Si -1.132 -2.479 0.341", "F -1.604 -1.598 1.560", "F -1.713 -1.895 -1.006", "O 0.437 -2.744 0.293", "Si 1.967 -2.483 -0.072", "F 2.696 -1.241 0.564", "F 2.091 -2.303 -1.643", "F 2.804 -3.768 0.314", "O 0.565 3.478 -1.521", "O -1.155 1.692 1.304", "P 0.263 1.041 1.145", "O 1.255 2.180 0.696", "O 0.162 0.000 -0.038", "O 0.750 0.409 2.390", "O -2.824 1.373 -0.626", "O 1.593 -2.167 3.005", "O -0.609 1.107 -2.259", "H 1.316 3.859 -2.005", "H -0.052 4.216 -1.381", "H -1.836 1.549 0.551", "H 0.995 2.703 -0.120", "H -0.102 0.374 -0.944", "H -2.207 1.207 -1.374", "H -3.334 0.554 -0.527", "H 0.821 -2.640 3.348", "H 1.262 -1.264 2.802", "H -0.394 0.731 -3.126", "H -0.179 1.993 -2.210"], "intermediate 1": ["F 0.093 2.411 0.337", "Si -1.028 1.993 -0.700", "F -2.431 2.115 0.025", "F -1.015 3.116 -1.822", "O -0.737 0.559 -1.304", "Si -1.424 -0.638 -2.226", "F -0.873 -0.839 -3.735", "F -2.667 0.340 -2.757", "F -2.473 -1.655 -1.528", "O -1.320 1.964 3.292", "O -0.085 -1.647 3.352", "P 0.006 -1.071 1.876", "O 1.359 -0.315 1.974", "O -1.167 -0.051 1.688", "O -0.076 -2.126 0.828", "O -0.118 -1.797 -1.697", "O 2.654 0.448 -0.063", "O 2.326 -1.093 -2.346", "H -0.648 2.627 3.065", "H -1.143 1.737 4.219", "H -0.909 -2.126 3.549", "H 1.835 -0.020 1.102", "H -1.205 0.723 2.349", "H -0.084 -1.950 -0.686", "H 2.384 -0.594 -3.178", "H 2.540 -0.085 -0.885", "H 2.427 1.358 -0.308", "H 0.818 -1.565 -1.986", "H 2.962 -1.822 -2.437"], "saddle 2": ["F -0.030 2.290 -0.452", "Si -1.576 2.145 -0.801", "F -2.371 2.599 0.493", "F -1.876 3.240 -1.909", "O -2.000 0.693 -1.239", "Si -1.489 -0.638 -2.118", "F -0.434 0.318 -3.031", "F -2.299 -1.023 -3.479", "F -2.491 -1.638 -1.226", "O -0.413 1.971 2.970", "O 0.056 -2.050 3.211", "P 0.216 -1.346 1.812", "O 1.656 -0.804 1.908", "O -0.801 -0.183 1.653", "O -0.032 -2.344 0.700", "O -0.163 -1.540 -1.563", "O 2.422 0.694 0.066", "O 2.334 -0.901 -2.169", "H -0.322 1.836 3.927", "H -1.166 2.575 2.870", "H -0.786 -2.517 3.356", "H 1.982 -0.167 1.126", "H -0.649 0.663 2.217", "H -0.117 -1.971 -0.438", "H 2.484 -0.466 -3.025", "H 2.448 0.156 -0.763", "H 1.723 1.353 -0.082", "H 0.758 -1.282 -1.859", "H 2.938 -1.661 -2.155"], "intermediate 2": ["F 2.403 -3.780 -0.112", "Si 1.542 -2.497 0.289", "F 2.074 -2.114 1.732", "F 0.062 -3.051 0.428", "O 1.679 -1.414 -0.848", "Si 2.326 0.041 -1.344", "F 3.664 -0.031 -2.273", "F 3.273 0.173 0.038", "F 1.376 -0.042 -2.773", "O -1.201 -0.863 -2.741", "O -0.143 -0.331 1.257", "P -0.016 0.903 2.084", "O 0.636 0.674 3.502", "O -1.398 1.572 2.412", "O 0.928 1.979 1.472", "O -3.076 1.721 0.338", "O -2.063 -0.622 -0.370", "O 1.604 1.504 -0.952", "H -0.251 -0.614 -2.782", "H -1.238 -1.792 -3.020", "H -1.262 -0.556 0.271", "H -4.019 1.763 0.569", "H -2.041 1.658 1.646", "H 0.158 0.059 4.086", "H -2.914 2.485 -0.241", "H -1.708 -0.708 -1.343", "H -2.542 0.250 -0.258", "H 1.217 1.816 0.506", "H 0.927 1.816 -1.572"], "saddle 3": ["F 0.838 -3.312 -2.150", "Si 0.430 -1.791 -1.922", "F 1.704 -0.935 -2.368", "F -0.690 -1.490 -3.012", "O -0.015 -1.456 -0.450", "Si -1.717 -2.274 0.801", "F -1.884 -3.190 -0.504", "F -0.472 -2.667 1.723", "F -2.872 -2.959 1.714", "O 3.946 1.059 -1.226", "O 2.572 2.171 0.643", "P 1.139 1.582 0.688", "O 0.518 1.888 -0.711", "O 1.131 0.089 0.977", "O 0.423 2.371 1.811", "O -1.910 1.075 -1.145", "O -1.682 1.266 2.705", "O -2.250 -0.753 0.786", "H 4.675 0.516 -0.882", "H 3.345 0.427 -1.656", "H 3.167 1.750 -0.081", "H -0.430 1.578 -0.891", "H 0.588 -0.658 0.263", "H -2.565 1.779 -1.004", "H -2.065 0.753 -2.049", "H -1.543 0.879 3.584", "H -0.430 1.920 2.197", "H -1.914 0.511 2.120", "H -2.038 -0.131 0.040"], "the products' complex": ["F 0.833 -3.145 -2.575", "Si 0.713 -1.678 -1.982", "F 1.980 -0.868 -2.515", "F -0.539 -1.025 -2.718", "O 0.601 -1.723 -0.412", "Si -2.096 -2.311 0.927", "F -2.025 -2.951 -0.524", "F -0.926 -2.904 1.816", "F -3.422 -2.901 1.580", "O 3.988 1.069 -1.242", "O 2.496 2.299 0.484", "P 1.115 1.592 0.649", "O 0.462 1.707 -0.781", "O 1.194 0.172 1.116", "O 0.351 2.512 1.650", "O -2.032 0.881 -1.088", "O -1.599 1.323 2.820", "O -2.128 -0.724 0.944", "H 4.667 0.521 -0.816", "H 3.412 0.436 -1.705", "H 3.118 1.832 -0.176", "H -0.494 1.421 -0.873", "H 0.852 -0.944 0.216", "H -2.728 1.559 -1.076", "H -2.110 0.428 -1.944", "H -1.340 0.965 3.685", "H -0.421 2.049 2.147", "H -1.808 0.539 2.267", "H -2.111 -0.133 0.126"], "held point 1": ["F -3.300 -0.035 -2.179", "Si -1.921 -0.779 -2.372", "F -0.875 0.237 -2.966", "F -2.180 -1.886 -3.473", "O -1.458 -1.454 -1.004", "Si -0.821 -2.571 -0.065", "F -1.007 -4.007 -0.700", "F 0.716 -2.372 0.212", "F -1.567 -2.581 1.326", "O 1.032 3.239 3.333", "O -1.643 1.466 -0.359", "P -0.322 1.546 0.528", "O -0.150 0.373 1.424", "O 0.794 1.731 -0.541", "O -0.454 2.919 1.263", "O 0.855 -2.226 -2.763", "O 1.264 0.571 3.742", "O 2.169 -0.208 -1.449", "H 0.138 3.064 2.092", "H 0.555 3.682 4.053", "H -2.464 1.369 0.155", "H 0.733 0.411 2.922", "H 1.342 -3.056 -2.636", "H 0.864 -2.089 -3.724", "H 1.697 -0.919 -1.951", "H 1.155 2.298 3.631", "H 0.729 0.213 4.466", "H 2.822 0.157 -2.066", "H 1.296 0.905 -0.899"], "intermediate 3": ["F -1.674 0.609 -1.481", "Si -2.183 -0.639 -0.639", "F -2.917 -1.581 -1.692", "F -3.340 -0.092 0.306", "O -1.011 -1.361 0.107", "Si -0.620 -2.431 1.415", "F 0.399 -3.227 0.402", "F -0.232 -3.509 2.630", "F -2.193 -2.857 1.551", "O -0.410 3.175 0.254", "O -0.736 1.141 1.700", "P 0.490 0.290 2.111", "O -0.025 -1.166 2.354", "O 1.660 0.350 1.191", "O 0.845 0.822 3.561", "O 0.826 -1.984 -2.151", "O 0.559 2.346 -2.204", "O 1.824 0.229 -1.335", "H -0.039 2.930 -0.628", "H 0.222 3.802 0.639", "H -0.566 1.984 1.109", "H 1.125 2.967 -2.691", "H 0.604 -2.477 -1.339", "H 1.479 -2.530 -2.616", "H 1.417 -0.648 -1.684", "H 1.642 0.430 3.960", "H -0.185 2.150 -2.798", "H 1.318 1.016 -1.718", "H 1.722 0.258 -0.313"], "saddle 4": ["F -1.458 0.129 3.230", "Si -0.881 0.493 1.796", "F -1.887 -0.152 0.755", "F -1.047 2.073 1.682", "O 0.620 -0.006 1.702", "Si 1.812 0.037 0.508", "F 2.300 -0.837 -0.785", "F 2.700 1.391 0.618", "F 2.810 -0.864 1.487", "O 0.288 -2.640 0.284", "O 0.584 0.818 -0.526", "P 0.327 1.082 -2.024", "O 1.670 1.615 -2.684", "O -0.744 2.217 -2.088", "O -0.112 -0.098 -2.822", "O -0.971 -2.228 -1.813", "O -1.236 -3.128 2.442", "O -0.536 4.123 -0.369", "H -0.275 -2.840 1.079", "H -0.452 -2.416 -0.897", "H 0.897 -3.387 0.184", "H 2.052 2.411 -2.274", "H -0.641 2.982 -1.419", "H -0.628 -1.332 -2.220", "H -1.917 -2.121 -1.610", "H -0.886 -2.761 3.269", "H -2.147 -2.798 2.391", "H 0.335 4.551 -0.396", "H -0.577 3.689 0.500"], "intermediate 4": ["F 0.783 2.636 -1.727", "Si 1.265 1.318 -2.478", "F 2.824 1.532 -2.730", "F 0.594 1.369 -3.919", "O 0.918 -0.012 -1.735", "Si 1.165 -0.900 -0.275", "F 2.530 -1.695 -0.817", "F 0.174 -2.155 -0.827", "F 2.146 0.339 0.393", "O 0.429 -0.972 3.645", "O -1.386 0.667 2.582", "P -0.801 1.061 1.177", "O -1.871 1.758 0.401", "O 0.426 2.027 1.447", "O -0.259 -0.211 0.518", "O 1.396 -1.880 1.332", "O -1.991 -1.329 -2.253", "O -2.168 1.161 -2.015", "H 1.048 -1.518 2.200", "H 1.097 -0.519 4.187", "H -0.767 0.076 3.102", "H -1.224 -1.662 -1.734", "H 1.281 1.618 1.175", "H 2.292 -2.222 1.485", "H -2.070 1.426 -1.006", "H 0.094 -1.696 4.199", "H -2.769 -1.784 -1.892", "H -2.117 0.111 -2.102", "H -3.039 1.456 -2.332"], "saddle 5": ["F 1.534 2.863 -0.030", "Si 1.958 2.003 -1.295", "F 3.085 2.847 -2.030", "F 0.709 2.000 -2.273", "O 2.512 0.581 -0.907", "Si 2.162 -1.062 -0.822", "F 3.562 -1.731 -1.275", "F 1.329 -2.430 -0.378", "F 1.359 -1.042 -2.259", "O -3.292 1.749 0.145", "O 0.017 -0.027 -0.012", "P -0.333 0.354 1.480", "O -1.375 -0.688 1.993", "O -1.069 1.727 1.525", "O 0.953 0.420 2.237", "O -0.872 -3.085 1.227", "O -1.984 -0.045 -1.538", "O 2.641 -0.934 0.951", "H -3.558 2.621 -0.192", "H -4.069 1.407 0.618", "H -0.783 -0.069 -0.684", "H -1.201 -1.661 1.713", "H -1.955 1.770 1.037", "H -1.592 -3.441 0.682", "H -0.124 -2.957 0.611", "H -1.786 0.348 -2.404", "H -2.563 0.606 -1.078", "H 2.704 -1.789 1.413", "H 2.031 -0.334 1.544"]}, "notes_on_the_results": {"doubts": ["For saddle 5: the surface is so flat that the vibrations don't confirm it as a saddle."]}, "run_times": ["search by a learned potential (OrbMol-v2) plus a model of solvation (29 atoms): 789 s on 32 vCPUs (Intel Xeon).", "convergence of saddles, with the descents to their ends, by B3LYP-D4 in C-PCM water, in PySCF, 11 runs (29 atoms): 692 to 2,389 s each on 16 vCPUs (AMD EPYC, Intel Xeon).", "relaxation of the lowest candidates by B3LYP-D4 in C-PCM water, in PySCF, 8 runs (29 atoms): 69 to 1,398 s each on 16 vCPUs (AMD EPYC, Intel Xeon).", "vibrations by B3LYP-D4 in C-PCM water, in PySCF, 12 runs (29 atoms): 981 to 1,616 s each on 32 vCPUs (AMD EPYC, Intel Xeon).", "def2-TZVPD single points in PySCF, in four functionals in SMD water, and in ωB97M-V also in C-PCM and a vacuum, 13 runs (29 atoms): 1,106 to 1,654 s each on 8 vCPUs (AMD EPYC, Intel Xeon).", "search by a learned potential (OrbMol-v2) plus a model of solvation, 3 runs (3 to 9 atoms): 10 to 93 s each on 4 vCPUs (AMD EPYC).", "relaxation of the lowest candidates by B3LYP-D4 in C-PCM water, in PySCF, 3 runs (3 to 9 atoms): 16 to 391 s each on 4 vCPUs (AMD EPYC).", "vibrations by B3LYP-D4 in C-PCM water, in PySCF, 3 runs (3 to 9 atoms): 7 to 152 s each on 4 vCPUs (AMD EPYC).", "search by a learned potential (OrbMol-v2) plus a model of solvation (20 atoms): 636 s on 16 vCPUs (Intel Xeon).", "relaxation of the lowest candidates by B3LYP-D4 in C-PCM water, in PySCF (20 atoms): 182 s on 8 vCPUs (AMD EPYC).", "vibrations by B3LYP-D4 in C-PCM water, in PySCF (20 atoms): 343 s on 16 vCPUs (AMD EPYC).", "def2-TZVPD single points in PySCF, in four functionals in SMD water, and in ωB97M-V also in C-PCM and a vacuum, 4 runs (3 to 20 atoms): 18 to 464 s each on 4 vCPUs (AMD EPYC, Intel Xeon)."]}